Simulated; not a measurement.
{"formula": "NbW4Mo3", "space_group": "Pmmm", "property": "surface energy and work function", "of": {"face": "(0 1 1)", "terminations": ["NbW, with WMo at 1.01 Å beneath it as cut", "WMo, with WMo at 1.00 Å and WMo at 2.00 Å beneath it as cut"]}, "method": {"name": "r²SCAN on a slab", "program": "dft", "known_error": "In our r²SCAN tests, work functions were 0.2 eV too low on average and up to 0.7 (37 faces of 16 crystals), and five elements' mean surface energies within 21% of measurement; compounds' are untested."}, "notes": ["The surface stress is rough: in our test on one face of a metal, it went from 0.8 to 1.9 N/m with the mesh and the thickness.", "The cut breaks 25.1 W–Mo (2.74 to 2.75 Å), 12.5 Nb–W (2.75 to 2.79 Å), 12.5 W–W (3.15 to 3.21 Å), 6.3 Mo–Mo (3.16 Å) and 6.3 Nb–Mo (3.19 Å) bonds per nm², for the two new faces together.", "The slab's two sides differ, so its energy and stress are their means, and any pair of numbers is in the order of the terminations.", "The slab is bare and stoichiometric. A learned potential (PET-OMat) chose its cut and starting positions, from which r²SCAN relaxed it, with its middle held. A reconstruction may have been missed, and no other thickness was tried.", "The values leave out spin–orbit coupling."], "values": {"mean_surface_energy_J_per_m2": 3.63, "work_function_eV": [3.8, 3.91], "mean_tensile_surface_stress_averaged_over_directions_N_per_m": 3.4, "outer_atoms_move_out_from_slab_middle_A": [{"W": -0.23, "Nb": -0.09}, {"W": -0.23, "Mo": -0.17}]}, "structure": {"cell": {"a": 3.176, "b": 4.489, "c": 8.993}, "sites": [["Nb", "1a", 0, 0, 0], ["W", "1f", 0.5, 0.5, 0], ["W", "1h", 0.5, 0.5, 0.5], ["W", "2s", 0.5, 0, 0.2548], ["Mo", "1c", 0, 0, 0.5], ["Mo", "2r", 0, 0.5, 0.2522]], "relaxed_in": "r²SCAN", "starting_structure": "a calculated one from the Alexandria database", "slab": {"atoms": 24, "thickness_A": 12.0, "surface_cell": {"a": 3.18, "b": 10.05, "gamma": 90.0}}}, "ground_state": {"method": "r²SCAN", "program": "dft", "energy_above_hull_meV_per_atom": 28, "magnetic_order": "none"}, "notes_on_the_results": {"notes": ["Another cut of this face gives 3.66 J/m², as the mean of its two sides."]}, "run_times": {"this_property": ["The learned potential PET-OMat, first guess at the structure, which DFT may not use (8 atoms): 9 s on 4 vCPUs (AMD EPYC).", "The learned potential PET-OMat, screening and relaxations of candidate slabs, 3 runs (at most 112 atoms): from 18 s (1 face) to 97 s (12 faces) on 16 vCPUs (AMD EPYC), summing to 2.5 min.", "r²SCAN relaxation in a fixed cell, 4 runs (cell with vacuum): from 30 s (24 atoms, 60 k-points, 4 steps) to 83 s (24 atoms, 48 k-points, 5 steps) on 16 vCPUs, summing to 3.1 min.", "r²SCAN single point, 7 runs: from 10 s (8 atoms, 1,872 k-points) to 52 s (16 atoms, 234 k-points, cell with vacuum) on 16 vCPUs, summing to 3.3 min.", "Together these used 2.4 vCPU-hours.", "These runs were for 4 cuts of its faces together."]}}